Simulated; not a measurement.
{"series": "on AlN(10-10), with one NH₂ on each top Al and one H on each top N: first AlMe₂(OiPr) monomer binds at N–H and loses Me as CH₄; and in this step the radical N takes a hydrogen from the grafted group's L", "what_changes": "which ligand L reacts", "about": "These values are gathered from the members' own records, and the series may have further members that aren't given here. A pair of members is compared in the methods that have both. The methods disagree on it if two put it in opposite orders, each by more than any stated margin, and it's otherwise too close to tell if one is within that margin. Signs are counted likewise. A percentage is null where the mean size is within the margin. Agreement between methods doesn't show that they're right.", "quantities": [{"quantity": "the barrier from the lowest earlier minimum on the surface to the saddle, in eV", "methods_and_checks": ["Plane-wave PAW DFT on slabs in VASP 6.6.1, with no zero-point terms. A learned potential proposed the structures, r²SCAN+rVV10 converged them, and any other method is a single point on those. This sort of step hasn't been checked against measurements. Where 17 of our saddles' energies from the gas were set against experiments, mostly for small molecules on silicon and metals, r²SCAN+rVV10 was off by 0.38 eV on average (70% of their mean size), and too low in 16. On the same structures the error was 0.30 eV (55%) in rev-vdW-DF2, 0.28 eV (51%) in RPBE. These checks, and any counts of repeated searches, are from calculations in our DFT code, another code. On our DFT code's structures for 81 cases, VASP's barriers and energies differed from that code's by a mean 0.016 eV in r²SCAN+rVV10 (1.4% of their mean size), by 0.009 eV or less in HSE06-D3(BJ) and RPBE (under 1%), and by 0.031 eV in rev-vdW-DF2 (3%). In the 38 quickest of 64 cases that were repeated whole, r²SCAN+rVV10's values differed by a median 0.013 eV (1%). But three of those searches ended with another path or site, and had values up to fourfold, or 1.5 eV, apart. RPBE has no dispersion term, so can put a state that dispersion binds, as it does a large adsorbed molecule, far too high. The methods' agreement is therefore also counted without it."], "members": [{"member": "Me", "note": "Its radical was aimed by rule, with no wider search.", "r²SCAN+rVV10": 0.76, "HSE06-D3(BJ)": 0.8, "rev-vdW-DF2": 0.72, "RPBE": 0.62}, {"member": "OiPr", "note": "Its radical was aimed by rule, with no wider search.", "r²SCAN+rVV10": 0.38, "HSE06-D3(BJ)": 0.47, "rev-vdW-DF2": 0.28, "RPBE": 0.29}], "agreement": {"margin": 0.03, "all methods but RPBE": {"on_each_member's_sign": {"agree": 2, "disagree": 0}, "on_each_pair's_order": {"agree": 1, "disagree": 0}}, "all methods": {"on_each_member's_sign": {"agree": 2, "disagree": 0}, "on_each_pair's_order": {"agree": 1, "disagree": 0}}, "HSE06-D3(BJ) against r²SCAN+rVV10": {"on_each_member's_sign": {"agree": 2, "disagree": 0}, "on_each_pair's_order": {"agree": 1, "disagree": 0}, "mean_difference": 0.065, "mean_absolute_difference_as_percent_of_the_mean_size": 11.4, "mean_absolute_difference_in_changes_between_members_as_percent_of_their_mean_size": 13.2}, "rev-vdW-DF2 against r²SCAN+rVV10": {"on_each_member's_sign": {"agree": 2, "disagree": 0}, "on_each_pair's_order": {"agree": 1, "disagree": 0}, "mean_difference": -0.07, "mean_absolute_difference_as_percent_of_the_mean_size": 12.3, "mean_absolute_difference_in_changes_between_members_as_percent_of_their_mean_size": 15.8}, "RPBE against r²SCAN+rVV10": {"on_each_member's_sign": {"agree": 2, "disagree": 0}, "on_each_pair's_order": {"agree": 1, "disagree": 0}, "mean_difference": -0.115, "mean_absolute_difference_as_percent_of_the_mean_size": 20.2, "mean_absolute_difference_in_changes_between_members_as_percent_of_their_mean_size": 13.2}}}, {"quantity": "the largest rise on the whole way from the reactants to the products, any desorption included, in eV", "methods_and_checks": ["Plane-wave PAW DFT on slabs in VASP 6.6.1, with no zero-point terms. A learned potential proposed the structures, r²SCAN+rVV10 converged them, and any other method is a single point on those. This sort of step hasn't been checked against measurements. Where 17 of our saddles' energies from the gas were set against experiments, mostly for small molecules on silicon and metals, r²SCAN+rVV10 was off by 0.38 eV on average (70% of their mean size), and too low in 16. On the same structures the error was 0.30 eV (55%) in rev-vdW-DF2, 0.28 eV (51%) in RPBE. These checks, and any counts of repeated searches, are from calculations in our DFT code, another code. On our DFT code's structures for 81 cases, VASP's barriers and energies differed from that code's by a mean 0.016 eV in r²SCAN+rVV10 (1.4% of their mean size), by 0.009 eV or less in HSE06-D3(BJ) and RPBE (under 1%), and by 0.031 eV in rev-vdW-DF2 (3%). In the 38 quickest of 64 cases that were repeated whole, r²SCAN+rVV10's values differed by a median 0.013 eV (1%). But three of those searches ended with another path or site, and had values up to fourfold, or 1.5 eV, apart. RPBE has no dispersion term, so can put a state that dispersion binds, as it does a large adsorbed molecule, far too high. The methods' agreement is therefore also counted without it."], "members": [{"member": "Me", "note": "Its radical was aimed by rule, with no wider search.", "r²SCAN+rVV10": 0.87, "HSE06-D3(BJ)": 0.82, "rev-vdW-DF2": 0.92, "RPBE": 0.66}, {"member": "OiPr", "note": "Its radical was aimed by rule, with no wider search.", "r²SCAN+rVV10": 0.47, "HSE06-D3(BJ)": 0.47, "rev-vdW-DF2": 0.45, "RPBE": 0.31}], "agreement": {"margin": 0.03, "all methods but RPBE": {"on_each_member's_sign": {"agree": 2, "disagree": 0}, "on_each_pair's_order": {"agree": 1, "disagree": 0}}, "all methods": {"on_each_member's_sign": {"agree": 2, "disagree": 0}, "on_each_pair's_order": {"agree": 1, "disagree": 0}}, "HSE06-D3(BJ) against r²SCAN+rVV10": {"on_each_member's_sign": {"agree": 2, "disagree": 0}, "on_each_pair's_order": {"agree": 1, "disagree": 0}, "mean_difference": -0.025, "mean_absolute_difference_as_percent_of_the_mean_size": 3.7, "mean_absolute_difference_in_changes_between_members_as_percent_of_their_mean_size": 12.5}, "rev-vdW-DF2 against r²SCAN+rVV10": {"on_each_member's_sign": {"agree": 2, "disagree": 0}, "on_each_pair's_order": {"agree": 1, "disagree": 0}, "mean_difference": 0.015, "mean_absolute_difference_as_percent_of_the_mean_size": 5.2, "mean_absolute_difference_in_changes_between_members_as_percent_of_their_mean_size": 17.5}, "RPBE against r²SCAN+rVV10": {"on_each_member's_sign": {"agree": 2, "disagree": 0}, "on_each_pair's_order": {"agree": 1, "disagree": 0}, "mean_difference": -0.185, "mean_absolute_difference_as_percent_of_the_mean_size": 27.6, "mean_absolute_difference_in_changes_between_members_as_percent_of_their_mean_size": 12.5}}}, {"quantity": "the saddle's energy from the gas, in eV", "methods_and_checks": ["Plane-wave PAW DFT on slabs in VASP 6.6.1, with no zero-point terms. A learned potential proposed the structures, r²SCAN+rVV10 converged them, and any other method is a single point on those. This sort of step hasn't been checked against measurements. Where 17 of our saddles' energies from the gas were set against experiments, mostly for small molecules on silicon and metals, r²SCAN+rVV10 was off by 0.38 eV on average (70% of their mean size), and too low in 16. On the same structures the error was 0.30 eV (55%) in rev-vdW-DF2, 0.28 eV (51%) in RPBE. These checks, and any counts of repeated searches, are from calculations in our DFT code, another code. On our DFT code's structures for 81 cases, VASP's barriers and energies differed from that code's by a mean 0.016 eV in r²SCAN+rVV10 (1.4% of their mean size), by 0.009 eV or less in HSE06-D3(BJ) and RPBE (under 1%), and by 0.031 eV in rev-vdW-DF2 (3%). In the 38 quickest of 64 cases that were repeated whole, r²SCAN+rVV10's values differed by a median 0.013 eV (1%). But three of those searches ended with another path or site, and had values up to fourfold, or 1.5 eV, apart. RPBE has no dispersion term, so can put a state that dispersion binds, as it does a large adsorbed molecule, far too high. The methods' agreement is therefore also counted without it."], "members": [{"member": "Me", "note": "Its radical was aimed by rule, with no wider search.", "r²SCAN+rVV10": 0.57, "HSE06-D3(BJ)": 0.67, "rev-vdW-DF2": 0.47, "RPBE": 0.66}, {"member": "OiPr", "note": "Its radical was aimed by rule, with no wider search.", "r²SCAN+rVV10": 0.27, "HSE06-D3(BJ)": 0.38, "rev-vdW-DF2": 0.14, "RPBE": 0.31}], "agreement": {"margin": 0.03, "all methods but RPBE": {"on_each_member's_sign": {"agree": 2, "disagree": 0}, "on_each_pair's_order": {"agree": 1, "disagree": 0}}, "all methods": {"on_each_member's_sign": {"agree": 2, "disagree": 0}, "on_each_pair's_order": {"agree": 1, "disagree": 0}}, "HSE06-D3(BJ) against r²SCAN+rVV10": {"on_each_member's_sign": {"agree": 2, "disagree": 0}, "on_each_pair's_order": {"agree": 1, "disagree": 0}, "mean_difference": 0.105, "mean_absolute_difference_as_percent_of_the_mean_size": 25.0, "mean_absolute_difference_in_changes_between_members_as_percent_of_their_mean_size": 3.3}, "rev-vdW-DF2 against r²SCAN+rVV10": {"on_each_member's_sign": {"agree": 2, "disagree": 0}, "on_each_pair's_order": {"agree": 1, "disagree": 0}, "mean_difference": -0.115, "mean_absolute_difference_as_percent_of_the_mean_size": 27.4, "mean_absolute_difference_in_changes_between_members_as_percent_of_their_mean_size": 10.0}, "RPBE against r²SCAN+rVV10": {"on_each_member's_sign": {"agree": 2, "disagree": 0}, "on_each_pair's_order": {"agree": 1, "disagree": 0}, "mean_difference": 0.065, "mean_absolute_difference_as_percent_of_the_mean_size": 15.5, "mean_absolute_difference_in_changes_between_members_as_percent_of_their_mean_size": 16.7}}}, {"quantity": "the adsorption energy, in eV", "methods_and_checks": ["Plane-wave PAW DFT on slabs in VASP 6.6.1, with no zero-point terms. A learned potential proposed the structures, r²SCAN+rVV10 converged them, and any other method is a single point on those. This sort of step hasn't been checked against measurements. Where 17 of our saddles' energies from the gas were set against experiments, mostly for small molecules on silicon and metals, r²SCAN+rVV10 was off by 0.38 eV on average (70% of their mean size), and too low in 16. On the same structures the error was 0.30 eV (55%) in rev-vdW-DF2, 0.28 eV (51%) in RPBE. These checks, and any counts of repeated searches, are from calculations in our DFT code, another code. On our DFT code's structures for 81 cases, VASP's barriers and energies differed from that code's by a mean 0.016 eV in r²SCAN+rVV10 (1.4% of their mean size), by 0.009 eV or less in HSE06-D3(BJ) and RPBE (under 1%), and by 0.031 eV in rev-vdW-DF2 (3%). In the 38 quickest of 64 cases that were repeated whole, r²SCAN+rVV10's values differed by a median 0.013 eV (1%). But three of those searches ended with another path or site, and had values up to fourfold, or 1.5 eV, apart. RPBE has no dispersion term, so can put a state that dispersion binds, as it does a large adsorbed molecule, far too high. The methods' agreement is therefore also counted without it."], "members": [{"member": "Me", "note": "Its radical was aimed by rule, with no wider search.", "r²SCAN+rVV10": -0.19, "HSE06-D3(BJ)": -0.12, "rev-vdW-DF2": -0.24, "RPBE": 0.04}, {"member": "OiPr", "note": "Its radical was aimed by rule, with no wider search.", "r²SCAN+rVV10": -0.11, "HSE06-D3(BJ)": -0.09, "rev-vdW-DF2": -0.14, "RPBE": 0.02}], "agreement": {"margin": 0.03, "all methods but RPBE": {"on_each_member's_sign": {"agree": 2, "disagree": 0}, "on_each_pair's_order": {"agree": 0, "disagree": 0, "too_close_to_tell": 1}}, "all methods": {"on_each_member's_sign": {"agree": 0, "disagree": 1, "too_close_to_tell": 1}, "on_each_pair's_order": {"agree": 0, "disagree": 0, "too_close_to_tell": 1}}, "HSE06-D3(BJ) against r²SCAN+rVV10": {"on_each_member's_sign": {"agree": 2, "disagree": 0}, "on_each_pair's_order": {"agree": 0, "disagree": 0, "too_close_to_tell": 1}, "mean_difference": 0.045, "mean_absolute_difference_as_percent_of_the_mean_size": 30.0, "mean_absolute_difference_in_changes_between_members_as_percent_of_their_mean_size": 62.5}, "rev-vdW-DF2 against r²SCAN+rVV10": {"on_each_member's_sign": {"agree": 2, "disagree": 0}, "on_each_pair's_order": {"agree": 1, "disagree": 0}, "mean_difference": -0.04, "mean_absolute_difference_as_percent_of_the_mean_size": 26.7, "mean_absolute_difference_in_changes_between_members_as_percent_of_their_mean_size": 25.0}, "RPBE against r²SCAN+rVV10": {"on_each_member's_sign": {"agree": 0, "disagree": 1, "too_close_to_tell": 1}, "on_each_pair's_order": {"agree": 0, "disagree": 0, "too_close_to_tell": 1}, "mean_difference": 0.18, "mean_absolute_difference_as_percent_of_the_mean_size": 120.0, "mean_absolute_difference_in_changes_between_members_as_percent_of_their_mean_size": 125.0}}}, {"quantity": "the reaction energy, in eV", "methods_and_checks": ["Plane-wave PAW DFT on slabs in VASP 6.6.1, with no zero-point terms. A learned potential proposed the structures, r²SCAN+rVV10 converged them, and any other method is a single point on those. This sort of step hasn't been checked against measurements. Where 17 of our saddles' energies from the gas were set against experiments, mostly for small molecules on silicon and metals, r²SCAN+rVV10 was off by 0.38 eV on average (70% of their mean size), and too low in 16. On the same structures the error was 0.30 eV (55%) in rev-vdW-DF2, 0.28 eV (51%) in RPBE. These checks, and any counts of repeated searches, are from calculations in our DFT code, another code. On our DFT code's structures for 81 cases, VASP's barriers and energies differed from that code's by a mean 0.016 eV in r²SCAN+rVV10 (1.4% of their mean size), by 0.009 eV or less in HSE06-D3(BJ) and RPBE (under 1%), and by 0.031 eV in rev-vdW-DF2 (3%). In the 38 quickest of 64 cases that were repeated whole, r²SCAN+rVV10's values differed by a median 0.013 eV (1%). But three of those searches ended with another path or site, and had values up to fourfold, or 1.5 eV, apart. RPBE has no dispersion term, so can put a state that dispersion binds, as it does a large adsorbed molecule, far too high. The methods' agreement is therefore also counted without it."], "members": [{"member": "Me", "note": "Its radical was aimed by rule, with no wider search.", "r²SCAN+rVV10": 0.69, "HSE06-D3(BJ)": 0.69, "rev-vdW-DF2": 0.67, "RPBE": 0.51}, {"member": "OiPr", "note": "Its radical was aimed by rule, with no wider search.", "r²SCAN+rVV10": 0.36, "HSE06-D3(BJ)": 0.36, "rev-vdW-DF2": 0.31, "RPBE": 0.12}], "agreement": {"margin": 0.03, "all methods but RPBE": {"on_each_member's_sign": {"agree": 2, "disagree": 0}, "on_each_pair's_order": {"agree": 1, "disagree": 0}}, "all methods": {"on_each_member's_sign": {"agree": 2, "disagree": 0}, "on_each_pair's_order": {"agree": 1, "disagree": 0}}, "HSE06-D3(BJ) against r²SCAN+rVV10": {"on_each_member's_sign": {"agree": 2, "disagree": 0}, "on_each_pair's_order": {"agree": 1, "disagree": 0}, "mean_difference": 0.0, "mean_absolute_difference_as_percent_of_the_mean_size": 0.0, "mean_absolute_difference_in_changes_between_members_as_percent_of_their_mean_size": 0.0}, "rev-vdW-DF2 against r²SCAN+rVV10": {"on_each_member's_sign": {"agree": 2, "disagree": 0}, "on_each_pair's_order": {"agree": 1, "disagree": 0}, "mean_difference": -0.035, "mean_absolute_difference_as_percent_of_the_mean_size": 6.7, "mean_absolute_difference_in_changes_between_members_as_percent_of_their_mean_size": 9.1}, "RPBE against r²SCAN+rVV10": {"on_each_member's_sign": {"agree": 2, "disagree": 0}, "on_each_pair's_order": {"agree": 1, "disagree": 0}, "mean_difference": -0.21, "mean_absolute_difference_as_percent_of_the_mean_size": 40.0, "mean_absolute_difference_in_changes_between_members_as_percent_of_their_mean_size": 18.2}}}]}